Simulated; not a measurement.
{"formula": "Rb2Pu3O8(TeO3)2", "space_group": "P-1", "property": "relaxed structure and formation energy", "method": {"name": "r²SCAN", "program": "dft", "known_error": "On compounds of Pa to Cm in our tests, with or without rVV10, it missed over 50 measured formation enthalpies by 0.07 to 0.08 eV per atom and 147 volumes by 2.2% on average."}, "notes": ["A learned potential took the relaxation's first steps, and DFT finished it. No distortion of lower symmetry was looked for, except any that an order of spins or orbitals brings, so the crystal may be unstable against one.", "The values with spin–orbit coupling rest on a further run, with no atom moved and the spins started along c. All the others leave it out. With Pa to Cm we haven't tested the coupling's effect on the formation energy against measurement, and it can differ much between functionals and between programs.", "The hull is built from a list of measured and predicted phases of these elements, in the same method. Most of those were relaxed by a learned potential and then loosely by DFT, which in a few left the potential's cell as it was.", "In our tests the cohesive energies of Th to Cm missed by up to 1 eV per atom.", "The density takes Pu's mass number as 244.", "A label such as Pu1 counts that element's sites, in the structure's order.", "Our list of phases has no other structure of this formula, so none was compared.", "A partly filled 5f shell has several states in r²SCAN, and a calculation can end in one that is up to 0.1 eV per atom above the lowest, with another gap and another ranking of the magnetic orders.", "The moments on plutonium are the spins alone, without the orbital moment, which opposes the spin and is usually as large or larger. The real moments on plutonium, and their order, may be quite different, or they may vanish.", "Plutonium has no stable isotope, so this crystal is radioactive.", "With spin–orbit coupling a gap in r²SCAN is usually too narrow, so it needn't be nearer the real one than the gap without.", "r²SCAN can choose the wrong magnetic order, or give one to a crystal that really has none."], "caution": "Some of these results are doubtful; see the notes after them.", "values": {"formation_energy_eV_per_atom": -2.236, "energy_above_hull_meV_per_atom": 21, "cohesive_energy_eV_per_atom": 4.88, "band_gap_eV": 1.18, "gap_is_direct": true, "least_direct_gap_eV": 1.18, "density_g_per_cm3": 6.1, "volume_Å3_per_atom": 17.9, "magnetic_order": "ferrimagnetic", "kind_of_order_is_decided_in_this_method": false, "net_moment_μB_per_formula_unit": 2.0, "formation_energy_with_spin_orbit_eV_per_atom": -2.281, "band_gap_with_spin_orbit_eV": 1.06, "dimensions_of_bonding": 3, "is_polar": false, "nearest_neighbours_Å": {"Pu–O": 1.77, "Te–O": 1.86, "Rb–O": 2.89}, "neighbours": {"Rb": "9 O at 2.89 to 3.38 Å [1 more O at 3.92 Å]", "Pu1": "6 O (2 at 1.79, 2 at 2.20 and 2 at 2.35 Å, the nearest two 180° apart)", "Pu2": "7 O (2 at 1.77 to 1.78 and 5 at 2.26 to 2.48 Å, the nearest two 177° apart) [distorted PuO₇ pentagonal bipyramid]", "Te": "3 O (1 at 1.86, 1 at 1.88 and 1 at 1.89 Å) [TeO₃ trigonal pyramid]", "O1": "1 Te at 1.89 Å, 2 Pu at 2.35 and 2.48 Å and 1 Rb at 3.38 Å", "O2 and O7": "1 Pu at 1.78 to 1.79 Å and 2 Rb at 2.90 to 3.17 Å", "O3": "1 Te at 1.88 Å, 1 Pu at 2.43 Å and 1 Rb at 2.90 Å", "O4": "3 Pu (1 at 2.20, 1 at 2.26 and 1 at 2.32 Å) and 1 Rb at 3.14 Å", "O5": "1 Te at 1.86 Å, 1 Pu at 2.30 Å and 1 Rb at 3.36 Å", "O6": "1 Pu at 1.77 Å and 1 Rb at 2.89 Å"}, "shortest_distances_of_other_pairs_Å": {"Pu–Pu": 3.74, "Rb–Te": 3.76}, "lowest_mixture_of_other_formulas": [{"formula": "RbTe2O6", "space_group": "C2/m", "share_of_atoms": 0.429, "formation_energy_eV_per_atom": -1.272, "structure_is_by_analogy": true}, {"formula": "PuO2", "space_group": "Fm-3m", "share_of_atoms": 0.286, "formation_energy_eV_per_atom": -3.581, "structure_is_from": "the Materials Project"}, {"formula": "RbPuO4", "space_group": "P2_1/c", "share_of_atoms": 0.286, "formation_energy_eV_per_atom": -2.411, "structure_is_by_analogy": true}], "energy_above_that_mixture_meV_per_atom": 21}, "structure": {"cell": {"a": 6.955, "b": 7.049, "c": 8.322, "alpha": 105.53, "beta": 100.06, "gamma": 100.28}, "sites": [["Rb", "2i", 0.2884, 0.6213, 0.1807], ["Pu", "1a", 0, 0, 0], ["Pu", "2i", 0.399, 0.8201, 0.7779], ["Te", "2i", 0.1432, 0.3101, 0.4625], ["O", "2i", 0.0316, 0.7586, 0.7558], ["O", "2i", 0.0477, 0.2007, 0.9085], ["O", "2i", 0.2004, 0.5916, 0.5023], ["O", "2i", 0.3169, 0.9858, 0.0288], ["O", "2i", 0.3577, 0.261, 0.3647], ["O", "2i", 0.381, 0.0233, 0.6939], ["O", "2i", 0.4055, 0.6072, 0.854]], "relaxed_in": "r²SCAN", "before_relaxation": {"source": "a guess, made by putting other elements into another crystal's structure, and relaxing or resizing it with learned potentials", "space_group": "P-1", "cell": {"a": 6.902, "b": 7.346, "c": 8.353, "alpha": 108.35, "beta": 100.56, "gamma": 97.66}, "sites": [["Rb", "2i", 0.2989, 0.6248, 0.183], ["Pu", "1a", 0, 0, 0], ["Pu", "2i", 0.395, 0.8278, 0.7691], ["Te", "2i", 0.155, 0.3223, 0.4782], ["O", "2i", 0.032, 0.7911, 0.7386], ["O", "2i", 0.038, 0.211, 0.9336], ["O", "2i", 0.1909, 0.585, 0.4901], ["O", "2i", 0.3132, 0.9941, 0.0288], ["O", "2i", 0.3696, 0.2633, 0.3793], ["O", "2i", 0.3811, 0.0255, 0.6882], ["O", "2i", 0.4001, 0.6212, 0.8423]]}}, "notes_on_the_results": {"notes": ["Through its 6 O, Pu1 shares edges with 2 Pu, and corners with 2 Pu (Pu–O–Pu 132°) and 2 Te. Through its 7 O, Pu2 shares edges with 2 Pu, and corners with 1 Pu and 3 Te. Through its 3 O, Te shares corners with 4 Pu. That count leaves out Rb.", "The formation energy is relative to bcc Rb, distorted δ-Pu (not its usual form, antiferromagnetic in r²SCAN, unlike the real metal), trigonal Te and O₂ molecules.", "The magnetic order is undecided, since the runs disagree on how the lowest states rank.", "Against the structure on which the magnetic orders were first compared, the lowest one's relaxation shifts atoms by up to 0.10 Å.", "The band gap is direct, at Γ. Both edges of the gap belong to the majority spin. r²SCAN puts the filled 5f levels of plutonium too high and the empty ones too low, so the real gap may be much wider than r²SCAN's, as it was by 1.5 to 2 eV in our tests of three dioxides."]}, "run_times": {"relaxation_and_ground_state": ["The learned potential PET-OMat, first guess at the structure, which DFT may not use (21 atoms): 8 s on 4 vCPUs (AMD EPYC).", "r²SCAN single point, 48 runs (spin-polarised): from 17 s (21 atoms, 36 k-points, light settings) to 19 min (42 atoms, 18 k-points, light settings) on 16 vCPUs, summing to 2.0 h.", "r²SCAN single point (21 atoms, 36 k-points, light settings): 61 s on 4 vCPUs (Intel Xeon).", "r²SCAN relaxation, 5 runs (spin-polarised): from 4.8 min (42 atoms, 18 k-points, 4 steps) to 33 min (21 atoms, 36 k-points, 10 steps) on 16 vCPUs, summing to 67 min.", "r²SCAN relaxation, with its SCF unconverged (21 atoms, 36 k-points, spin-polarised): 5.4 min on 16 vCPUs (Intel Xeon).", "r²SCAN single point with band energies, 3 runs (21 atoms, spin-polarised): from 76 s (18 k-points, bands at 17 k-points) to 11 min (120 k-points, bands at 146 k-points) on 16 vCPUs, summing to 16 min.", "r²SCAN+SOC single point with band energies, 2 runs (21 atoms, 18 k-points): 17 min (bands at 17 k-points) and 1.9 h (with a search for the band edges over many further k-points) on 16 vCPUs (Intel Xeon).", "Together these used 91 vCPU-hours."]}}